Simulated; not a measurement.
{"formula": "LaSbF8", "space_group": "P2_1/m", "property": "relaxed structure and formation energy", "method": {"name": "r²SCAN", "program": "dft", "known_error": "On oxides and halides in our tests, it missed measured formation enthalpies by 0.07 eV per atom and volumes by 1% on average. Its competing phases and elements may have used any of our builds. Put on one zero, their energies agreed within 0.13 meV per atom in nine of ten, but about one magnetic run in fifty ended in another state."}, "notes": ["A learned potential took the relaxation's first steps, and DFT finished it. No distortion of lower symmetry was looked for, except any that an order of spins or orbitals brings, so the crystal may be unstable against one.", "The values with spin–orbit coupling rest on a further run, with no atom moved. All the others leave it out.", "The hull is built from a list of measured and predicted phases of these elements, in the same method. Most of those were relaxed by a learned potential and then loosely by DFT, which in a few left the potential's cell as it was.", "A label such as F1 counts that element's sites, in the structure's order.", "The formation energy is relative to double hcp La, rhombohedral Sb and F₂ molecules.", "Our list of phases has no other structure of this formula, so none was compared.", "The gap of a halide in r²SCAN is typically 25 to 35% too narrow, by our tests."], "values": {"formation_energy_eV_per_atom": -3.262, "energy_above_hull_meV_per_atom": 0, "cohesive_energy_eV_per_atom": 4.61, "band_gap_eV": 5.07, "gap_is_direct": true, "least_direct_gap_eV": 5.07, "density_g_per_cm3": 4.47, "volume_Å3_per_atom": 15.33, "magnetic_order": "none", "formation_energy_with_spin_orbit_eV_per_atom": -3.258, "band_gap_with_spin_orbit_eV": 5.07, "least_direct_gap_with_spin_orbit_eV": 5.07, "dimensions_of_bonding": 3, "is_polar": false, "nearest_neighbours_Å": {"Sb–F": 1.85, "La–F": 2.32}, "neighbours": {"La": "9 F at 2.32 to 2.71 Å [2 more F at 3.53 Å]", "Sb": "6 F (1 at 1.85, 3 at 1.90 and 2 at 1.91 Å) [SbF₆ octahedron, angles 85 to 95°]", "F1": "1 Sb at 1.85 Å", "F2, F3, F4 and F6": "1 Sb at 1.90 to 1.91 Å and 1 La at 2.56 to 2.71 Å", "F5": "2 La at 2.32 and 2.34 Å (112° apart)"}, "shortest_distances_of_other_pairs_Å": {"La–La": 3.87}, "lowest_mixture_of_other_formulas": [{"formula": "SbF5", "space_group": "I4/m", "share_of_atoms": 0.6, "formation_energy_eV_per_atom": -2.399, "structure_is_by_analogy": true}, {"formula": "LaF3", "space_group": "P-3c1", "share_of_atoms": 0.4, "formation_energy_eV_per_atom": -4.508, "structure_is_from": "the Materials Project"}], "energy_above_that_mixture_meV_per_atom": -19}, "structure": {"cell": {"a": 6.434, "b": 6.782, "c": 7.307, "beta": 105.86}, "sites": [["La", "2e", 0.0855, 0.25, 0.415], ["Sb", "2e", 0.6945, 0.25, 0.8082], ["F", "2e", 0.4591, 0.25, 0.9086], ["F", "2e", 0.5089, 0.25, 0.5567], ["F", "2e", 0.8826, 0.25, 0.0611], ["F", "2e", 0.9497, 0.25, 0.7239], ["F", "4f", 0.1967, 0.5255, 0.6045], ["F", "4f", 0.2839, 0.0296, 0.2035]], "relaxed_in": "r²SCAN", "before_relaxation": {"source": "a guess, made by putting other elements into another crystal's structure, and relaxing or resizing it with learned potentials", "space_group": "P2_1/m", "cell": {"a": 6.46, "b": 6.743, "c": 7.297, "beta": 106.09}, "sites": [["La", "2e", 0.0872, 0.25, 0.4168], ["Sb", "2e", 0.6915, 0.25, 0.8063], ["F", "2e", 0.449, 0.25, 0.8976], ["F", "2e", 0.5101, 0.25, 0.5507], ["F", "2e", 0.8734, 0.25, 0.0635], ["F", "2e", 0.9512, 0.25, 0.7279], ["F", "4f", 0.1963, 0.5273, 0.6047], ["F", "4f", 0.2855, 0.0325, 0.2052]]}}, "notes_on_the_results": {"notes": ["Through its 9 F, La shares edges with 2 La, and corners with 5 Sb. Through its 6 F, Sb shares corners with 5 La.", "The relaxed crystal is itself among the listed phases, one built by analogy with a form of SbAsF₈.", "No moments survive from a start with parallel spins.", "The band gap is direct, at Γ."]}, "run_times": {"relaxation_and_ground_state": ["The learned potential PET-MAD, first guess at the structure, which DFT may not use (20 atoms): 15 s on 4 vCPUs (AMD EPYC).", "r²SCAN single point, 2 runs (20 atoms): 10 s (3×3×3 k-mesh) and 15 s (36 k-points, spin-polarised) on 4 vCPUs (AMD EPYC).", "r²SCAN single point (20 atoms, 120 k-points): 10 s on 16 vCPUs (AMD EPYC).", "r²SCAN relaxation (20 atoms, 36 k-points, 6 steps): 11 s on 16 vCPUs (AMD EPYC).", "r²SCAN single point with band energies (20 atoms, 36 k-points, bands at 98 k-points): 15 s on 16 vCPUs (AMD EPYC).", "r²SCAN single point with band energies (20 atoms, 36 k-points, bands at 5 k-points): 12 s on 4 vCPUs (AMD EPYC).", "r²SCAN+SOC single point with band energies (20 atoms, 3×3×3 k-mesh, bands at 13 k-points): 14 s on 16 vCPUs (AMD EPYC).", "Together these used 17 vCPU-minutes."]}}